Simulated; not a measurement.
{"formula": "TbScO3", "space_group": "Pnma", "property": "the gap and the moments in a hybrid functional", "method": {"name": "a hybrid functional, starting from the crystal as relaxed in r²SCAN", "program": "dft", "settings": {"hybrid": "B3LYP"}, "run_in": "B3LYP", "as_run": ["The DFT code calculated the crystal as relaxed in r²SCAN, with no atom moved, in B3LYP, which has 20% exact exchange at every range, with parameters fitted to molecules."], "in_general": "Bands and any moments are made self-consistent in the hybrid from the ground state's magnetic order, with atoms held and without spin–orbit coupling. The less a crystal screens, the more exact exchange it needs. In our tests against 125 nonmagnetic solids' measured gaps, HSE06 was mostly nearer where PBE0 gave under 5 eV, which averaged 0.5 too wide. PBE0 was nearer above. Beyond 6.5 eV both fell short. The DFT code gives the levels and the moments, and our own scripts find the band edges among them.", "caveats": ["The 4f electrons of Tb are held in the core, so these bands lack their levels, some of which may really lie inside a gap.", "Our PAW files hold the 4f electrons of Tb in the core, as those of a trivalent ion, so its 4f moments and levels are left out unless a method treats that shell by name."]}, "notes": ["The DFT code calculated the crystal as relaxed in r²SCAN, with no atom moved, in B3LYP, which has 20% exact exchange at every range, with parameters fitted to molecules.", "The 4f electrons of Tb are held in the core, so these bands lack their levels, some of which may really lie inside a gap."], "structure": {"cell": {"a": 5.726, "b": 7.915, "c": 5.434}, "sites": [["Tb", "4c", 0.063, 0.25, 0.4802], ["Sc", "4a", 0, 0, 0], ["O", "4c", 0.4464, 0.25, 0.627], ["O", "8d", 0.1945, 0.5664, 0.6919]], "relaxed_in": "r²SCAN", "starting_structure": "a measured one from the Crystallography Open Database"}, "values": {"band_gap_by_B3LYP_in_eV": 6.59}, "notes_on_the_results": {"notes": ["Band gap (B3LYP): 6.59 eV, direct, at Γ. r²SCAN's own gap is 5.07 eV, and direct."]}, "run_times": {"this_calculation": ["B3LYP single point with band energies (20 atoms, 24 k-points, bands at 4 k-points): 1.7 min on 16 vCPUs (Intel Xeon)."]}}